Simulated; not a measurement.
{"formula": "Tl3Bi2MnSe6", "space_group": "C2/m", "property": "Bader charges", "method": {"name": "r²SCAN+rVV10, with Bader's analysis of the density", "program": "our DFT code", "known_error": "In our tests on over 100 crystals, our DFT code's and VASP's mean charges of an element differed by 0.01 e in the median, and by about 0.3 e at most, in perchlorates, where our DFT code's match a calculation with all the electrons."}, "notes": ["A Bader charge is not an oxidation state: in a salt it's usually smaller, and in an alloy it also counts how the atoms share the space.", "Our own script averages the atoms' charges, and gives any maximum of the density on a bond between two like atoms of a non-metal or metalloid to those atoms.", "Electrons between the atoms, as in an electride, count as an atom's unless the density has a maximum there.", "The values leave out spin–orbit coupling.", "The remaining notes are on the crystal's structure and ground state.", "Without a U, r²SCAN+rVV10 can turn an insulating sulfide or selenide with moments into a metal, as r²SCAN did GaV₄S₈ in our tests, though most such metals had no gap in HSE06 either.", "r²SCAN+rVV10 can give a metal moments that are too large, or that the real one lacks, and can choose the wrong order."], "structure": {"cell": {"a": 7.17, "b": 12.345, "c": 7.768, "beta": 107.93}, "sites": [["Tl", "2a", 0, 0, 0], ["Tl", "4g", 0, 0.323, 0], ["Bi", "4h", 0, 0.1646, 0.5], ["Mn", "2d", 0, 0.5, 0.5], ["Se", "4i", 0.2636, 0, 0.7196], ["Se", "8j", 0.2207, 0.3475, 0.7064]], "relaxed_in": "r²SCAN+rVV10", "starting_structure": "a calculated one from the Alexandria database"}, "values": {"mean_charges_e": {"Tl": 0.55, "Bi": 1.13, "Mn": 1.19, "Se": -0.85}, "mean_basin_volumes_Å3": {"Tl": 29.0, "Bi": 23.7, "Mn": 12.4, "Se": 30.1}}, "ground_state": {"method": "r²SCAN+rVV10", "program": "our DFT code", "energy_above_hull_meV_per_atom": 25, "magnetic_order": "ferromagnetic"}, "notes_on_the_results": {"notes": ["The remaining notes are on the crystal's structure and ground state.", "The ground state's Fermi level lies about 0.6 eV below a gap of about 0.5 eV, with 1 hole between them for every 12 atoms."]}, "run_times": {"this_property": ["Our DFT code, r²SCAN+rVV10 single point with Bader charges (12 atoms, 294 k-points, spin-polarised): 2.0 min on 16 vCPUs (Intel Xeon)."]}}